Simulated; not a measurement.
{"formula": "Ag3CuIn4Te8", "space_group": "P-4", "property": "orbital make-up of the electronic states", "method": {"name": "r²SCAN+rVV10, with Löwdin's projections of the states", "program": "our DFT code", "known_error": "In our tests on 61 crystals, our DFT code and VASP agreed within 0.05 eV on a centre and 1 point on a share nine times in ten, but another choice of orbitals often changes a share by 10 to 60% of itself, and typically moves a centre by 0.1 eV, or by 0.3 for an early metal's d and 0.7 for a metal's p."}, "notes": ["Our DFT code projects the states on free atoms' orbitals, made orthogonal by Löwdin's method, and our own script averages over energy, so counts and shares are approximate.", "A shell's centre is the mean energy of the middle 80% of its filled states, over all its element's atoms, and its marks are the means around their 10% and 90% points. Its count includes its share of the bonds, so a formally empty shell has one too.", "Energies are from the valence-band top, and states are counted down to −12 eV, or −17 for In 5s, In 5p, Te 5s and Te 5p. A shell may have gaps between its marks, so its centre is a mean and needn't be a level. Weight in a distant band can pull a mark far out, and the centre too.", "The shares of the highest filled and the lowest empty state are means over any states that are degenerate with them. Those within 0.3 eV can differ, since a flatter band nearby can outweigh that state.", "The rest of the states lies in shells that aren't named, such as most elements' outer s, or in no orbital, as between the atoms. Most metals' empty p shells aren't projected on, so their neighbours' counts and shares take in part of that weight.", "These states are calculated without spin–orbit coupling, which would split In 5p and Te 5p, and could mix or swap the make-up of the band edges.", "The remaining notes are on the crystal's structure and ground state.", "The ground state's two gaps alone don't show whether spin–orbit coupling has inverted the bands.", "r²SCAN+rVV10 puts Cu's and Ag's filled d levels too high, so such a compound's gap is typically 0.6 to 1.1 eV too narrow, and can close.", "With spin–orbit coupling a gap in r²SCAN+rVV10 is usually too narrow, unless the bands are inverted, so it needn't be nearer the real one than the gap without."], "caution": "Some of these results are doubtful; see the notes after them.", "structure": {"cell": {"a": 6.39, "c": 12.734}, "sites": [["Ag", "1a", 0, 0, 0], ["Ag", "2g", 0, 0.5, 0.2578], ["Cu", "1d", 0.5, 0.5, 0.5], ["In", "1b", 0, 0, 0.5], ["In", "1c", 0.5, 0.5, 0], ["In", "2g", 0, 0.5, 0.7464], ["Te", "4h", 0.2424, 0.2506, 0.1276], ["Te", "4h", 0.2641, 0.7336, 0.3834]], "relaxed_in": "r²SCAN+rVV10", "starting_structure": "a calculated one from the Materials Project"}, "values": {"filled_shells": {"Ag 4d": {"electrons_per_atom": 9.9, "centre_eV": -3.98, "lower_mark_eV": -4.6, "upper_mark_eV": -2.2}, "Cu 3d": {"electrons_per_atom": 9.8, "centre_eV": -2.0, "lower_mark_eV": -3.1, "upper_mark_eV": -0.9}, "In 5s": {"electrons_per_atom": 1.1, "centre_eV": -6.28, "lower_mark_eV": -11.5, "upper_mark_eV": -3.4}, "In 5p": {"electrons_per_atom": 1.7, "centre_eV": null, "lower_mark_eV": null, "upper_mark_eV": -1.5}, "Te 5s": {"electrons_per_atom": 1.7, "centre_eV": -11.37, "lower_mark_eV": -12.0, "upper_mark_eV": -8.1}, "Te 5p": {"electrons_per_atom": 4.5, "centre_eV": -2.8, "lower_mark_eV": -5.3, "upper_mark_eV": -0.8}}, "shares_within_0.3_eV_of_the_valence_band_top_percent": {"Te 5p": 72, "Cu 3d": 12, "Ag 4d": 10, "In 5p": 2, "Te 5s": 1, "the rest": 3}, "shares_within_0.3_eV_of_the_conduction_band_bottom_percent": {"In 5s": 31, "Te 5p": 26, "Te 5s": 20, "Ag 4d": 1, "Cu 3d": 1, "the rest": 21}, "shares_of_the_highest_filled_state_percent": {"Te 5p": 75, "Cu 3d": 11, "Ag 4d": 11, "the rest": 2}, "shares_of_the_lowest_empty_state_percent": {"In 5s": 34, "Te 5s": 24, "Te 5p": 16, "the rest": 25}}, "ground_state": {"method": "r²SCAN+rVV10", "program": "our DFT code", "energy_above_hull_meV_per_atom": 5, "magnetic_order": "none"}, "notes_on_the_results": {"notes": ["Part of In 5p lies far down, among the s bands, which pull its lower mark down to −11.4 eV, and can pull its centre too, which comes out at −4.70 eV, so neither is given as a value.", "At the conduction-band bottom the band is so light that few k-points lie near it, so the shares within 0.3 eV of it may be off by 10 points."]}, "run_times": {"this_property": ["Our DFT code, r²SCAN+rVV10 single point with density of states (16 atoms, 75 k-points, 405-point k-mesh for the density of states): 70 s on 16 vCPUs (AMD EPYC)."]}}